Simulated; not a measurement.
{"formula": "Y2MgNi2", "space_group": "Cmmm", "property": "Bader charges", "method": {"name": "r²SCAN, with Bader's analysis of the density", "program": "our DFT code", "known_error": "In our tests on over 100 crystals, our DFT code's and VASP's mean charges of an element differed by 0.01 e in the median, and by about 0.3 e at most, in perchlorates, where our DFT code's match a calculation with all the electrons."}, "notes": ["A Bader charge is not an oxidation state: in a salt it's usually smaller, and in an alloy it also counts how the atoms share the space.", "Our own script averages the atoms' charges, and gives any maximum of the density on a bond between two like atoms of a non-metal or metalloid to those atoms.", "Electrons between the atoms, as in an electride, count as an atom's unless the density has a maximum there."], "structure": {"cell": {"a": 3.906, "b": 14.468, "c": 3.692}, "sites": [["Y", "4i", 0, 0.1416, 0], ["Mg", "2c", 0.5, 0, 0.5], ["Ni", "4j", 0, 0.2989, 0.5]], "relaxed_in": "r²SCAN", "starting_structure": "a calculated one from the Alexandria database"}, "values": {"mean_charges_e": {"Y": 1.46, "Mg": 0.31, "Ni": -1.61}, "mean_basin_volumes_Å3": {"Y": 17.8, "Mg": 20.7, "Ni": 24.0}}, "ground_state": {"method": "r²SCAN", "program": "our DFT code", "energy_above_hull_meV_per_atom": 0, "magnetic_order": "none"}, "run_times": {"this_property": ["Our DFT code, r²SCAN single point with Bader charges (5 atoms, 880 k-points): 19 s on 4 vCPUs (AMD EPYC)."]}}